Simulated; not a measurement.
{"material": "amorphous Ta₅₂Ge₂₇Pb₂₁ oxide", "family": "optical oxide films and glasses", "design": {"base": "Ta", "second": "Ge", "second_percent": 27, "third": "Pb", "third_percent": 21, "fourth": null, "fourth_percent": 0}, "nominal_atomic_percent": {"Ge": 8.85, "O": 67.21, "Pb": 6.89, "Ta": 17.05}, "method": "One cell of this glass, which learned potentials quenched from the melt and DFT then relaxed. One cell's values scatter about the glass's. Springs kept the hot anions from pairing. So fast a quench leaves more disorder than a real glass has, and the composition may really crystallise or unmix. VASP then calculated the cells in r²SCAN+rVV10 at one k-point, without spin. A cell counts as relaxed if no force is over 0.15 eV/Å. A learned potential proposes how the ions follow a strain or a field, and directions in which it slides are pinned. That can leave one cell's modulus a fifth too high. The moduli are Voigt's averages, an upper bound. Neighbours are counted within 1.32 times the cation's usual distance to its three nearest anions, and their means are over the cations. The mean bond length averages each kind of bond's median. The formation energy is from the elements' crystals and molecules, whose runs had their own cutoff and k-meshes, with no correction. The electrons' responses are plain r²SCAN's. The spectrum is of independent electrons on a finer mesh, with the empty bands raised by HSE06's shift. Tauc's line is fitted where α is 30,000 to 200,000 per cm, and no gap is given where it ends well below the cells' lowest transitions. The index is at 633 nm, from ε∞ in a finite field, with that spectrum's dispersion.", "check_against_measurements": {"summary": "Against measurements on dense films and bulk glasses of oxides and oxynitrides, this method's mean error, and its root-mean-square error in a change, were: density 1% low and 5% (45 cases); Young's modulus 18% low and 21% (29 cases); index 1% high and 3% (34 cases); dielectric constant κ 3% low and 37% (76 cases); Tauc gap 13% low and 23% (31 cases, and 1 with no value). Over amorphous materials of all sorts, they were 1% high and 2% for 50 bond lengths, and 1% high and 13% for 53 coordination numbers. No formation energy or thermal conductivity was compared.", "properties": {"density": {"bar": "met", "least_change_taken_as_resolved": "12%"}, "Young's modulus": {"bar": "missed, with an error in a change of 21% (23% among films), against a bar of 11% and 64% for predicting no change", "least_change_taken_as_resolved": "26%"}, "refractive index": {"bar": "missed, with an error in a change of 4.1% among films, against a bar of 3.5% and 19% for predicting no change", "least_change_taken_as_resolved": "7%"}, "dielectric constant κ": {"bar": "missed, with an error in a change of 37% (45% among films), against a bar of 15% and 90% for predicting no change", "least_change_taken_as_resolved": "57%"}, "Tauc gap": {"bar": "missed, with an error in a change of 23%, against a bar of 9% and 39% for predicting no change", "least_change_taken_as_resolved": "26%"}, "mean bond length": {"bar": "missed, with an error in a change of 2.7% among films, against a bar of 2% and 22% for predicting no change", "least_change_taken_as_resolved": "4%"}, "mean coordination number": {"bar": "missed, with an error in a change of 13% (15% among films), against a bar of 10% and 69% for predicting no change", "least_change_taken_as_resolved": "17%"}}}, "atoms_in_the_cell": {"Ge": 9, "O": 70, "Pb": 7, "Ta": 18}, "density_g_per_cm3": 6.969, "youngs_modulus_gpa": 69.04, "mean_coordination": 5.441, "mean_bond_length_angstrom": 2.083, "formation_energy_ev_per_atom": -2.48, "static_dielectric_constant": 17.184, "refractive_index": 2.038, "tauc_gap_ev": 4.545, "bulk_modulus_gpa": 50.312, "shear_modulus_gpa": 27.154, "electronic_dielectric_constant": 3.984, "hse06_gap_between_levels_at_gamma_ev": 4.37, "failures": [], "structure_from_the_learned_potential": {"cubic_cell_side_angstrom": 11.741, "positions_angstrom": {"Ge": [[1.802, 7.373, 7.423], [4.352, 10.19, 11.504], [10.599, 10.473, 0.27], [4.309, 8.087, 9.203], [10.975, 11.177, 9.047], [1.66, 0.9, 8.26], [3.744, 5.396, 10.768], [7.196, 0.567, 5.432], [8.56, 7.381, 6.265]], "O": [[6.12, 2.914, 2.127], [7.89, 10.93, 4.625], [3.06, 0.453, 7.326], [11.122, 3.066, 5.341], [6.724, 4.669, 9.012], [6.373, 5.403, 2.402], [11.342, 4.001, 2.438], [4.232, 4.142, 9.526], [0.442, 1.425, 7.073], [10.445, 10.643, 7.496], [1.003, 11.279, 9.086], [5.008, 5.778, 6.642], [8.269, 9.071, 6.651], [10.303, 1.044, 9.372], [0.623, 7.382, 8.624], [10.343, 0.332, 4.929], [0.261, 10.009, 1.14], [10.707, 9.994, 10.308], [0.287, 5.849, 4.594], [3.177, 3.371, 6.99], [2.062, 2.272, 9.24], [8.266, 0.415, 6.851], [0.727, 8.515, 3.333], [5.032, 4.252, 4.503], [2.79, 10.237, 0.452], [9.189, 6.025, 1.247], [8.032, 11.446, 10.427], [0.922, 1.936, 3.651], [8.479, 4.464, 3.324], [1.358, 11.259, 5.06], [3.414, 6.69, 4.568], [2.462, 7.576, 1.347], [3.251, 9.542, 3.143], [2.303, 4.114, 4.332], [2.364, 5.691, 7.093], [4.863, 0.65, 2.394], [6.999, 10.968, 1.451], [2.054, 5.071, 10.184], [5.126, 0.021, 11.396], [4.437, 9.744, 9.775], [7.391, 7.985, 2.292], [9.812, 3.106, 11.57], [5.624, 2.68, 11.424], [7.749, 6.85, 4.778], [5.764, 3.097, 7.328], [5.668, 0.356, 6.262], [5.417, 9.057, 0.582], [3.967, 4.686, 0.684], [7.481, 4.208, 5.669], [7.905, 1.613, 0.723], [10.254, 7.071, 6.176], [9.006, 5.918, 9.953], [3.844, 1.749, 4.963], [9.262, 9.537, 0.865], [3.375, 7.142, 10.345], [7.144, 1.945, 4.349], [7.474, 4.793, 11.552], [0.344, 4.106, 8.126], [10.294, 0.45, 0.336], [5.124, 1.279, 8.838], [5.507, 5.958, 11.163], [7.67, 2.296, 9.632], [10.428, 9.381, 4.927], [7.812, 6.37, 7.505], [11.393, 5.553, 11.28], [3.354, 8.226, 7.737], [1.268, 8.186, 5.959], [5.903, 7.424, 8.976], [7.532, 7.96, 11.102], [10.042, 7.156, 3.438]], "Pb": [[4.451, 7.485, 2.556], [3.033, 9.863, 5.404], [9.929, 2.134, 2.084], [3.236, 2.233, 2.878], [0.793, 7.396, 10.793], [6.635, 11.141, 8.586], [10.276, 2.98, 7.518]], "Ta": [[7.139, 6.396, 10.113], [0.37, 4.049, 4.075], [3.521, 5.139, 5.442], [6.079, 0.868, 1.078], [0.294, 0.983, 5.156], [8.87, 1.305, 10.795], [11.466, 7.709, 4.719], [2.089, 4.074, 8.544], [6.553, 4.939, 7.09], [8.442, 6.428, 2.983], [9.352, 10.522, 5.9], [4.334, 1.75, 6.696], [5.908, 4.414, 0.824], [9.701, 5.016, 11.493], [7.408, 9.181, 0.891], [1.86, 9.202, 1.91], [5.823, 2.86, 9.496], [6.779, 3.756, 3.857]]}}, "structure_relaxed_by_dft": {"cubic_cell_side_angstrom": 11.559, "positions_angstrom": {"Ge": [[1.602, 7.337, 7.405], [4.334, 10.127, 11.237], [10.59, 10.332, 0.497], [4.248, 8.072, 8.983], [10.816, 10.7, 8.972], [1.565, 0.811, 8.154], [3.678, 5.413, 10.547], [7.045, 0.549, 5.296], [8.379, 7.151, 6.085]], "O": [[5.877, 2.952, 2.173], [7.677, 10.679, 4.521], [2.825, 0.461, 6.981], [10.877, 2.976, 5.23], [6.681, 4.425, 8.766], [6.309, 5.376, 2.376], [11.212, 3.699, 2.392], [4.102, 4.038, 9.391], [0.25, 1.273, 7.035], [10.218, 10.225, 7.422], [1.02, 10.931, 8.943], [4.75, 5.67, 6.968], [8.039, 8.84, 6.443], [9.98, 0.659, 9.301], [0.475, 7.48, 8.652], [10.144, 0.313, 4.744], [0.444, 10.184, 1.44], [10.706, 9.666, 10.393], [0.221, 5.713, 4.463], [3.009, 3.306, 6.892], [1.914, 2.188, 9.141], [8.196, 0.468, 6.666], [0.863, 8.226, 3.205], [5.253, 4.512, 4.848], [2.757, 10.14, 0.328], [9.148, 5.836, 1.142], [7.936, 10.822, 10.802], [1.138, 1.883, 3.802], [8.418, 4.313, 3.156], [1.246, 10.858, 5.0], [3.504, 6.849, 4.676], [2.758, 7.536, 1.326], [3.351, 9.596, 3.115], [2.381, 4.222, 4.268], [2.134, 5.65, 7.021], [4.556, 0.641, 2.299], [6.849, 10.878, 1.647], [1.978, 5.093, 9.994], [5.153, 0.134, 11.185], [4.386, 9.761, 9.483], [7.362, 7.916, 1.971], [9.555, 2.956, 10.817], [5.542, 2.702, 11.293], [7.533, 6.57, 4.623], [5.672, 2.931, 7.178], [5.538, 0.296, 6.171], [5.457, 8.994, 0.411], [3.904, 4.754, 0.658], [7.613, 3.932, 5.634], [7.81, 1.68, 0.838], [10.076, 6.885, 6.047], [8.991, 5.835, 9.622], [4.017, 1.978, 4.725], [9.304, 9.376, 1.169], [3.322, 7.158, 10.157], [7.1, 1.851, 4.109], [7.404, 4.771, 11.285], [0.162, 4.008, 8.02], [10.15, 0.475, 0.494], [4.724, 1.279, 8.658], [5.466, 5.879, 10.822], [7.305, 1.693, 9.522], [10.277, 9.257, 4.769], [7.601, 6.209, 7.391], [11.296, 5.314, 11.11], [3.192, 8.163, 7.589], [1.15, 8.098, 5.9], [5.852, 7.468, 8.734], [7.582, 7.863, 10.766], [9.845, 7.16, 3.308]], "Pb": [[4.753, 7.649, 2.537], [3.1, 9.659, 5.417], [9.579, 1.95, 2.571], [3.161, 2.389, 2.646], [0.763, 7.275, 10.805], [6.537, 11.132, 8.551], [9.879, 2.87, 7.325]], "Ta": [[7.107, 6.358, 9.758], [0.422, 3.915, 4.022], [3.47, 5.269, 5.493], [5.947, 0.931, 1.183], [0.311, 0.83, 5.133], [8.777, 1.183, 10.772], [11.289, 7.589, 4.574], [1.912, 3.997, 8.42], [6.378, 4.759, 6.839], [8.285, 6.431, 2.727], [9.147, 10.29, 5.784], [4.189, 1.752, 6.502], [5.822, 4.42, 0.752], [9.568, 4.858, 11.131], [7.481, 9.371, 0.575], [2.02, 9.115, 1.917], [5.62, 2.759, 9.323], [6.777, 3.765, 3.839]]}}, "run_times": ["melt and quench on the learned potential PET-MAD-S 1.6 (with VASP's single points, to correct its pressure), 6 runs (97 to 104 atoms): 6,220 to 12,089 s each on 4 vCPUs (AMD EPYC, Intel Xeon).", "r²SCAN+rVV10 relaxation in VASP, 6 runs (97 to 104 atoms): 1,421 to 7,437 s each on 16 vCPUs (AMD EPYC, Intel Xeon).", "r²SCAN response to a field in VASP, 4 runs (97 to 104 atoms): 2,413 to 4,339 s each on 16 vCPUs (AMD EPYC).", "r²SCAN+rVV10 force constants in VASP, 4 runs (97 to 104 atoms): 1,417 to 1,816 s each on 16 vCPUs (AMD EPYC).", "r²SCAN+rVV10 elastic constants in VASP, 5 runs (97 to 104 atoms): 2,643 to 6,429 s each on 16 vCPUs (AMD EPYC, Intel Xeon).", "HSE06 levels in VASP, 4 runs (97 to 104 atoms): 402 to 882 s each on 16 vCPUs (AMD EPYC).", "r²SCAN optical spectrum in VASP, 4 runs (97 to 104 atoms): 1,239 to 1,542 s each on 16 vCPUs (AMD EPYC).", "r²SCAN response to a field in VASP (again, by damped steps, as the Born charges had missed their sum rule), 3 runs (97 to 104 atoms): 4,356 to 5,672 s each on 16 vCPUs (AMD EPYC, Intel Xeon).", "r²SCAN+rVV10 elastic constants in VASP, with no result: 2,916 s on 16 vCPUs (AMD EPYC)."]}